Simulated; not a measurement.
{"defect": "C in place of O", "place": "2.1 Å from the electrode's outer plane at interface 1", "stack": "amorphous Al₂O₃ between TaN(001) electrodes with 4.8 more O per nm²", "series": ["C in place of O, in a stack of amorphous Al₂O₃ between TaN(001) electrodes with 4.8 more O per nm², by its depth", "Impurities in place of O at interface 1, in a stack of amorphous Al₂O₃ between TaN(001) electrodes with 4.8 more O per nm², by the element", "C in place of O at the interface, for amorphous Al₂O₃ between electrodes, by the electrode"], "model": "The clean cell has 327 atoms and an area of 126 Å², with sides of 11.2 and 11.2 Å. It repeats the electrode and the oxide with no vacuum, so it's a shorted capacitor with two interfaces, whose outer planes of metal are 19.5 Å apart. The electrode is 5 atomic planes of stoichiometric rock-salt TaN(001). It has r²SCAN's lattice. The oxide has 6 O atoms beyond its formula for each interface. So thin a glass lies partly in layers along the electrodes. In r²SCAN this glass's bands lie about 0.4 eV higher in its middle than near its faces, which a charged defect feels, and which the given edges average out. The learned potential PET-MAD melted the oxide and cooled it over 19 ps to its bulk's density, with springs that kept the electrode whole and the layers from mixing. r²SCAN took the lowest of 3 such stacks, tried 28 local disturbances on it (none of the last round lowered it by over 0.06 eV), and relaxed its atoms and period. It is one model, and a real interface has many structures. A barrier comes from a straight line through the oxide's inner potentials, extended towards the metal, though in a glass they can bend. ", "method": "Plane-wave PAW DFT, with waves that fade out about a cutoff of 510 eV and end at 561, a shifted 2×2×1 k-mesh and 0.2 eV of Gaussian smearing, extrapolated to none. The meta-GGA r²SCAN relaxed all the atoms. The screened hybrid HSE06, the meta-GGA LAK and the GGA PBEsol are single points on its structures. Each functional's last run had a search for lower electronic states, and a free spin unless a note says otherwise. A hybrid gives the oxide the widest gap of these, and is the least suited to the metal. The learned potential PET-MAD relaxed 14 starts at this site. r²SCAN relaxed 3 of the resulting forms. Before r²SCAN's lowest form was chosen, another learned potential relaxed 64 distortions of the best so far, which gave no new form to try. The lattice is the clean stack's. Every formation energy includes r²SCAN's step to a 4×4×1 mesh, which is −0.02 eV. The oxide's band edges are its bulk's in the same functional, lined up by the potential at its inner atoms. A glass's lie in the tails of its bands. The cell is neutral, so any charge on the defect comes from the electrodes, whose Fermi level sets it. Every value is for this cell's 8.0 × 10¹³ defects per cm², with no correction to a lone defect. Inside the oxide that density favours smaller charges, lowers a positive defect's levels and raises a negative one's. No value has vibrations or temperature.", "known_errors": "Against 10 measured barriers for electrons, in stacks with stoichiometric interfaces, HSE06 was 1.34 eV off on average (42% of their size), mostly too low. That failed our check, as it did no better between like cases than predicting no change. Against 8 measured barriers for electrons, in stacks with oxidised interfaces, HSE06 was 0.80 eV off on average (25% of their size), mostly too low. That failed our check, as it did no better between like cases than predicting no change. A defect's shift of the barrier had the measured sign in 9 of 9 cases in HSE06, as a median over sites, though 7 of those medians were under 0.1 eV. No formation energy or size of a shift was checked. Where this model's barriers differ from a real gate's, a defect inside the oxide can take another charge there, and its energy differs by about its charge times that. In r²SCAN, doubling the cell's area (at one k-point) lowered the formation energies of charged defects inside the oxide by 0.07 to 0.21 eV in HfO₂ (four cases, averaging 3.5% of their mean size) and by 0.4 to 0.5 eV in SiO₂ (three, 23%). It moved two in amorphous Al₂O₃ by −0.1 and +0.7 eV, the second of which had rebuilt the small cell's glass, and two at an interface by up to 0.06 eV. A harder search, from other random starts, agreed within 0.02 eV in 22 of 23 sampled cases, and lowered one O vacancy in a glass by 1.4 eV (23%). Both used only PET-MAD. Further starts from another learned potential lowered 5 of 50 cases by over 0.1 eV, by a median of 0.4 eV (19%) and up to 4.8, and the method says whether this case had those. No search annealed, so a lower form can still be missed, above all in a glass.", "notes": ["The defect's forces on r²SCAN's structure reach 0.7 eV/Å in PBEsol, so a relaxation of its own would lower that energy."], "conventions": "A formation energy exchanges atoms with graphite and O₂ molecules. A solid element has its r²SCAN structure and no spin. Edges and peaks count from the Fermi level, and the near atoms' places from the defect, with z rising through the oxide from interface 1 to 2. The barrier runs from the Fermi level to the oxide's conduction edge. The bands' shift fades towards a far electrode because the two are shorted. The barrier's shift follows that of the bands back to the nearer interface, and a positive one raises the electrode's effective work function. A peak is one in the density of Kohn–Sham states on the oxide's atoms near the defect, between −5 and +2.8 eV, and isn't a charge transition level. An orbital of both spins that lay wholly on those atoms would count as two states.", "the_site_in_the_clean_stack_in_r²SCAN": [{"atom": "O190", "bonds_angstrom": ["Al 1.88", "Ta 1.97", "Al 1.98"], "bader_charge": -1.49}], "formation_energy_eV": {"HSE06": 6.74, "LAK": 6.76, "r²SCAN": 6.78, "PBEsol": 6.89}, "shift_of_that_barrier_eV": {"HSE06": 0.16, "LAK": 0.15, "r²SCAN": 0.13, "PBEsol": 0.13}, "agreement_of_the_functionals": {"formation_energy": "the same sign in all, with a spread of 0.15 eV, or 2% of its mean size", "shift_of_the_barrier": "the same sign in all, with a spread of 0.03 eV, or 21% of its mean size"}, "relaxed_structure": {"r²SCAN": {"bonds_angstrom": {"C328": {"Ta128": 1.82, "Al217": 1.94, "Al200": 2.1}}, "broken_bonds_angstrom": {"Al200–O319": 2.36}, "largest_move_of_a_host_atom_angstrom": {"within 5 Å": 0.3, "beyond": 0.18}, "near_atoms_angstrom": {"C328": [0.0, 0.0, 0.0], "Ta128": [-0.04, -0.09, -1.82], "Al217": [-0.22, 0.12, 1.92], "Al200": [2.02, 0.6, 0.05], "O197": [1.9, 0.39, 1.82], "O254": [-0.05, -1.94, 1.97], "O318": [1.56, 2.42, -0.14], "O143": [-0.56, 2.06, 2.03], "O319": [2.4, -1.73, -0.02], "N121": [-0.39, 2.02, -2.13], "N120": [2.1, 0.34, -2.07], "O219": [-2.11, -0.27, 2.11], "N127": [-2.13, -0.43, -2.18], "Al236": [1.6, -2.21, 1.48], "O238": [-2.58, 1.74, -0.18], "N108": [0.41, -2.25, -2.22], "O192": [-1.78, -2.66, -0.02]}}}, "other_minima_without_the_electronic_search": {"r²SCAN": [{"eV_higher": 0.38, "bonded_to": "three Al and one Ta"}]}, "electrons": {"HSE06": {"those_edges_as_the_layer_of_defects_shifts_them_eV": {"valence": -3.79, "conduction": 1.65}, "peaks_that_it_adds_in_that_gap": [{"eV": -2.53, "state": "filled", "states_on_the_near_atoms": 2.1, "mostly_on": ["C328"]}, {"eV": -1.41, "state": "filled", "states_on_the_near_atoms": 0.9, "mostly_on": ["C328"]}], "bader_electrons_gained_by_the_electrode": -0.27, "bader_charges": {"C328": -1.83, "Ta128": 2.14, "Al217": 2.54, "Al200": 2.54}, "their_changes_from_the_clean_stack": {"Ta128": -0.3, "Al217": -0.04, "Al200": -0.04}, "spin_on_the_near_atoms_muB": 0.0, "shift_of_the_oxide's_bands_eV_by_distance_from_that_interface": {"5 Å": 0.12, "7 Å": 0.14, "10 Å": 0.12, "13 Å": 0.1, "16 Å": 0.11}}, "LAK": {"those_edges_as_the_layer_of_defects_shifts_them_eV": {"valence": -3.17, "conduction": 1.31}, "peaks_that_it_adds_in_that_gap": [{"eV": -2.22, "state": "filled", "states_on_the_near_atoms": 2.1, "mostly_on": ["C328"]}, {"eV": -1.17, "state": "filled", "states_on_the_near_atoms": 1.0, "mostly_on": ["C328"]}], "bader_electrons_gained_by_the_electrode": -0.3, "bader_charges": {"C328": -1.89, "Ta128": 2.21, "Al217": 2.57, "Al200": 2.56}, "their_changes_from_the_clean_stack": {"Ta128": -0.3, "Al217": -0.04, "Al200": -0.03}, "spin_on_the_near_atoms_muB": 0.0, "shift_of_the_oxide's_bands_eV_by_distance_from_that_interface": {"5 Å": 0.11, "7 Å": 0.13, "10 Å": 0.11, "13 Å": 0.09, "16 Å": 0.09}}, "r²SCAN": {"those_edges_as_the_layer_of_defects_shifts_them_eV": {"valence": -3.06, "conduction": 1.31}, "peaks_that_it_adds_in_that_gap": [{"eV": -2.07, "state": "filled", "states_on_the_near_atoms": 2.2, "mostly_on": ["C328"]}, {"eV": -1.08, "state": "filled", "states_on_the_near_atoms": 1.0, "mostly_on": ["C328"]}], "bader_electrons_gained_by_the_electrode": -0.27, "bader_charges": {"C328": -1.83, "Ta128": 2.12, "Al217": 2.56, "Al200": 2.56}, "their_changes_from_the_clean_stack": {"Ta128": -0.28, "Al217": -0.04, "Al200": -0.04}, "spin_on_the_near_atoms_muB": 0.0, "shift_of_the_oxide's_bands_eV_by_distance_from_that_interface": {"5 Å": 0.1, "7 Å": 0.11, "10 Å": 0.1, "13 Å": 0.08, "16 Å": 0.09}}, "PBEsol": {"those_edges_as_the_layer_of_defects_shifts_them_eV": {"valence": -2.77, "conduction": 0.85}, "peaks_that_it_adds_in_that_gap": [{"eV": -1.86, "state": "filled", "states_on_the_near_atoms": 2.2, "mostly_on": ["C328"]}], "bader_electrons_gained_by_the_electrode": -0.25, "bader_charges": {"C328": -1.73, "Ta128": 1.99, "Al217": 2.49, "Al200": 2.49}, "their_changes_from_the_clean_stack": {"Ta128": -0.27, "Al217": -0.05, "Al200": -0.04}, "spin_on_the_near_atoms_muB": 0.0, "shift_of_the_oxide's_bands_eV_by_distance_from_that_interface": {"5 Å": 0.09, "7 Å": 0.1, "10 Å": 0.09, "13 Å": 0.08, "16 Å": 0.08}}}, "run_times": ["search of the defect's forms with the learned potential PET-MAD (327 atoms): 382 s on 16 vCPUs (AMD EPYC).", "relaxation with r²SCAN, 4 runs (327 atoms): 197 to 957 s each on 16 vCPUs (AMD EPYC, Intel Xeon 6975P-C).", "single point with r²SCAN, 4 runs (327 atoms): 277 to 1,052 s each on 32 vCPUs (AMD EPYC, Intel Xeon).", "relaxations with a learned potential, and not DFT (327 atoms): 16 s on one shared H100.", "single point with HSE06 (327 atoms): 200 s on one H200.", "run in the DFT code that needed a larger machine (327 atoms): 12,107 s on 60 vCPUs (Intel Xeon).", "single point with HSE06 (327 atoms): 266 s on one H100.", "single point with LAK, 2 runs (327 atoms): 797 to 2,537 s each on 32 vCPUs (AMD EPYC, AMD EPYC 9755).", "single point with PBEsol, 2 runs (327 atoms): 501 to 1,656 s each on 32 vCPUs (AMD EPYC, AMD EPYC 9755)."]}